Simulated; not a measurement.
{"formula": "Y6AgSi2S14", "space_group": "P1", "property": "relaxed structure and formation energy", "method": {"name": "r²SCAN", "program": "dft", "known_error": "On compounds other than oxides and halides in our tests, it missed measured formation enthalpies by 0.06 eV per atom and volumes by 1.6% on average. Its competing phases and elements may have used any of our builds. Put on one zero, their energies agreed within 0.13 meV per atom in nine of ten, but about one magnetic run in fifty ended in another state."}, "notes": ["A learned potential took the relaxation's first steps, and DFT finished it. No distortion of lower symmetry was looked for, except any that an order of spins or orbitals brings, so the crystal may be unstable against one.", "The hull is built from a list of measured and predicted phases of these elements, in the same method. Most of those were relaxed by a learned potential and then loosely by DFT, which in a few left the potential's cell as it was.", "In our tests the cohesive energies of 22 transition metals missed by 0.4 eV per atom on average, and a compound carries its elements' errors in proportion.", "A label such as Y1 counts that element's sites, in the structure's order.", "Its gap is called direct or indirect in the zone of the magnetic cell, which is twice as large as the crystal's primitive cell and folds its bands.", "r²SCAN can choose the wrong magnetic order, or give one to a crystal that really has none."], "caution": "Some of these results are doubtful; see the notes after them.", "values": {"formation_energy_eV_per_atom": -1.764, "energy_above_hull_meV_per_atom": 20, "cohesive_energy_eV_per_atom": 5.17, "band_gap_eV": 0.24, "gap_is_direct": false, "least_direct_gap_eV": 0.31, "density_g_per_cm3": 3.96, "volume_Å3_per_atom": 20.88, "magnetic_order": "antiferromagnetic", "kind_of_order_is_decided_in_this_method": true, "net_moment_μB_per_formula_unit": 0.0, "dimensions_of_bonding": 3, "is_polar": true, "nearest_neighbours_Å": {"Si–S": 2.1, "Ag–S": 2.56, "Y–S": 2.72}, "neighbours": {"Ag": "6 S at 2.56 to 2.77 Å and 5 Y at 3.33 to 3.44 Å [AgS₆ octahedron, angles 84 to 96°]", "Y1, Y2, Y3, Y5 and Y6": "8 S at 2.72 to 3.15 Å and 1 Ag at 3.33 to 3.44 Å", "Y4": "8 S at 2.77 to 3.13 Å", "Si1 and Si2": "4 S at 2.10 to 2.14 Å [SiS₄ tetrahedron, angles 104 to 114°]", "S1, S5, S6, S7, S8, S12, S13 and S14": "1 Si at 2.10 to 2.14 Å and 3 Y at 2.78 to 3.02 Å", "S2, S3 and S11": "1 Ag at 2.56 to 2.58 Å and 4 Y at 2.77 to 3.15 Å", "S4": "4 Y (1 at 2.73, 2 at 2.77 and 1 at 3.13 Å) and 1 Ag at 2.77 Å", "S9": "4 Y at 2.72 to 3.07 Å and 1 Ag at 2.77 Å", "S10": "1 Ag at 2.57 Å and 4 Y (3 at 2.77 to 2.80 and 1 at 3.15 Å)"}, "shortest_distances_of_other_pairs_Å": {"Y–Si": 3.55}, "lowest_mixture_of_other_formulas": [{"formula": "Y4Si3S12", "space_group": "P2_1/c", "share_of_atoms": 0.468, "formation_energy_eV_per_atom": -1.633, "structure_is_by_analogy": true}, {"formula": "Y2S3", "space_group": "Ia-3", "share_of_atoms": 0.406, "formation_energy_eV_per_atom": -2.408, "structure_is_by_analogy": true}, {"formula": "Ag10Si3S11", "space_group": "P-1", "share_of_atoms": 0.104, "formation_energy_eV_per_atom": -0.4, "structure_is_from": "the Materials Project"}, {"formula": "S", "share_of_atoms": 0.022}], "energy_above_that_mixture_meV_per_atom": 20}, "structure": {"cell": {"a": 5.661, "b": 9.808, "c": 9.915, "alpha": 60.73, "beta": 89.61, "gamma": 89.96}, "sites": [["Ag", "1a", 0, 0, 0], ["Y", "1a", 0.2219, 0.2331, 0.6389], ["Y", "1a", 0.224, 0.125, 0.23], ["Y", "1a", 0.2253, 0.6437, 0.1308], ["Y", "1a", 0.7217, 0.7694, 0.3637], ["Y", "1a", 0.7229, 0.8758, 0.7731], ["Y", "1a", 0.7258, 0.3546, 0.8724], ["Si", "1a", 0.1326, 0.6682, 0.6684], ["Si", "1a", 0.638, 0.3315, 0.3329], ["S", "1a", 0.0081, 0.3348, 0.331], ["S", "1a", 0.2379, 0.2541, 0.9099], ["S", "1a", 0.2402, 0.9118, 0.8369], ["S", "1a", 0.2552, 0.8296, 0.2689], ["S", "1a", 0.4871, 0.1053, 0.4746], ["S", "1a", 0.4869, 0.4801, 0.4108], ["S", "1a", 0.4907, 0.4133, 0.1084], ["S", "1a", 0.503, 0.6651, 0.6724], ["S", "1a", 0.7434, 0.1711, 0.7322], ["S", "1a", 0.7585, 0.0917, 0.1609], ["S", "1a", 0.7586, 0.7476, 0.0963], ["S", "1a", 0.9831, 0.587, 0.8928], ["S", "1a", 0.9835, 0.8942, 0.5266], ["S", "1a", 0.9842, 0.5216, 0.5878]], "relaxed_in": "r²SCAN", "before_relaxation": {"source": "a guess, made by putting other elements into another crystal's structure, and relaxing or resizing it with learned potentials", "space_group": "P3", "cell": {"a": 9.92, "c": 5.631}, "sites": [["Ag", "1a", 0, 0, 0], ["Y", "3d", 0.1273, 0.3543, 0.2415], ["Y", "3d", 0.3548, 0.2278, 0.7385], ["Si", "1b", "1/3", "2/3", 0.6534], ["Si", "1c", "2/3", "1/3", 0.1485], ["S", "1b", "1/3", "2/3", 0.0254], ["S", "1c", "2/3", "1/3", 0.5206], ["S", "3d", 0.0955, 0.2616, 0.7639], ["S", "3d", 0.1076, 0.5846, 0.5031], ["S", "3d", 0.26, 0.1666, 0.2622], ["S", "3d", 0.5223, 0.1079, 0.9991]]}}, "notes_on_the_results": {"notes": ["The crystal's relaxation began in space group P3 with 23 atoms in the primitive cell, and didn't keep that symmetry.", "Through its 6 S, Ag shares faces with 6 Y, and corners with 6 Y. Through its 8 S, each Y shares faces with 1 Ag and 2 Y, edges with 4 Y and 1 Si, and corners with 1 Ag, 6 Y and 2 Si. Through its 4 S, each Si shares edges with 3 Y, and corners with 6 Y.", "The formation energy is relative to fcc Ag, hcp Y (ferromagnetic in r²SCAN, unlike the real metal; the moments lower that metal by about 40 meV per Y atom), diamond Si and orthorhombic S₈.", "The Y₂S₃ in the mixture lies 9 meV per atom below a measured form, which is in space group P2_1/m (COD 4030479).", "Another structure of this formula, one built by analogy with a form of Y₆MnSi₂S₁₄, in space group P3, lies 2 meV per atom above the crystal, which counts as a tie, and has nearly the same volume.", "The starting structure's symmetry leaves electrons in a partly filled degenerate level, so strains that split it were tried too, and led to this state.", "In r²SCAN, a gap as narrow as this crystal's is often half the real one, or less."]}, "run_times": {"relaxation_and_ground_state": ["The learned potential PET-MAD, first guess at the structure, which DFT may not use (23 atoms): 12 s on 4 vCPUs (AMD EPYC).", "r²SCAN single point, 2 runs (23 atoms): 22 s (60 k-points, light settings) and 33 s (24 k-points, spin-polarised) on 4 vCPUs (AMD EPYC).", "r²SCAN single point, 23 runs (spin-polarised): from 13 s (23 atoms, 36 k-points, light settings) to 3.7 min (92 atoms, 75 k-points) on 16 vCPUs (AMD EPYC), summing to 21 min.", "r²SCAN relaxation, 3 runs (23 atoms, spin-polarised): from 48 s (112 k-points, 6 steps) to 2.5 min (96 k-points, 9 steps) on 16 vCPUs (AMD EPYC), summing to 4.2 min.", "r²SCAN single point with band energies, 3 runs (46 atoms, 48 k-points, spin-polarised): from 1.8 min (bands at 30 k-points) to 4.2 min (bands at 90 k-points) on 16 vCPUs (AMD EPYC), summing to 8.7 min.", "Together these used 9.2 vCPU-hours."]}}